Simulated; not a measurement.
{"formula": "Nb14MoIr", "space_group": "P4/mmm", "property": "optical response and colour of a metal", "method": {"name": "r²SCAN", "program": "dft", "known_error": "In our tests on 21 metals, its reflectance near 633 nm missed the measured one by 4 percentage points in the median, but by 19 to 28 in copper, TiN and AuAl₂, and in an earlier test by 38 in VN."}, "notes": ["The spectrum is that of independent particles, without local fields or spin–orbit coupling. The free electrons' damping isn't calculated, but taken as 0.1 eV. The transitions between bands are smeared by 0.1 eV, and their lifetimes, which would smooth peaks and dips, are left out.", "A reflectance is a flat surface's at normal incidence, and the colour is that of its mirror reflection in daylight. They and ε are means over polarisations. The film is free-standing and has that mean ε, and the sunlight is AM1.5G. The sphere is far smaller than the wavelength, and a value for a range is a mean over photon energy.", "The lowest plasmon is taken as the first energy at which ε₁ rises through zero with an ε₂ under 2, or under 5 if that zero is sharp. The strongest peak of energy loss can lie far higher. Over 8 eV ε₁ often grazes zero, so the plasmon can be many eV wide, and another zero could have counted. Its energy hasn't been tested against measurement."], "values": {"unscreened_plasma_energy_of_free_electrons_eV": 6.84, "least_unscreened_plasma_energy_over_polarisations_eV": 6.76, "polarisation_of_plasmon_and_onset": "none, as they are those of the mean ε", "lowest_plasmon_eV": 11.39, "interband_onset_eV": null, "reflectance_percent": {"450 nm": 59, "550 nm": 61, "633 nm": 62, "650 nm": 62}, "permittivity_at_633_nm": {"ε1": -5.4, "ε2": 27}, "interband_ε2": {"0.5 eV": 86, "0.75 eV": 43, "1 eV": 28, "1.25 eV": 29, "1.5 eV": 28, "2 eV": 27, "3 eV": 18, "5 eV": 18}, "plasmonic_quality_−ε1/ε2_at_633_nm": 0.2, "colour_CIELAB": {"L*": 83, "a*": 1, "b*": 2, "C*": 2}, "sunlight_absorbed_by_an_opaque_piece_percent": 31, "daylight_through_a_10_nm_film_percent": 17, "width_of_hyperbolic_range_eV": 0.0, "absorption_of_a_small_sphere_in_water_um2_per_um3": {"400 to 700 nm": 12, "700 to 1350 nm": 3.8}, "mean_interband_ε2_from_800_to_2500_nm": 38}, "structure": {"cell": {"a": 6.527, "c": 6.567}, "sites": [["Nb", "1a", 0, 0, 0], ["Nb", "1c", 0.5, 0.5, 0], ["Nb", "2e", 0, 0.5, 0.5], ["Nb", "2f", 0, 0.5, 0], ["Nb", "8r", 0.2496, 0.2496, 0.2545], ["Mo", "1b", 0, 0, 0.5], ["Ir", "1d", 0.5, 0.5, 0.5]], "relaxed_in": "r²SCAN", "starting_structure": "a calculated one from the Alexandria database"}, "ground_state": {"method": "r²SCAN", "program": "dft", "energy_above_hull_meV_per_atom": 3, "magnetic_order": "none"}, "notes_on_the_results": {"notes": ["The free electrons' plasma energy is 6.84 eV (6.9 across c and 6.8 along c). The mean ε₁ first rises through zero at 3.78 eV, but with an ε₂ of 16 that is too damped to count as a plasmon. The lowest zero that is sharp, or has little loss, is the plasmon at 11.39 eV.", "Up to 8 eV, the mean ε₂ of the transitions between bands has a local peak of 22 at 4.7 eV. It is already over 1 at 0.3 eV, the lowest energy that is looked at, so no onset is given. A clear window, in which it stays under 1 just above the plasmon, is looked for only where the plasmon lies under 5 eV.", "The absorption of a small sphere of it in water has no strong, clear peak between 0.5 and 5 eV, but rises to 27 μm² per μm³ by 5 eV. The sphere's plasmon needs ε₁ near −3.5 and a small ε₂.", "From 4.11 eV to 4.17 eV, ε₁ is negative for one polarisation and positive for another. But to count as hyperbolic it has to be larger in size than ε₂ in both, and no such range is 0.05 eV wide. Within that stretch it comes nearest at 4.14 eV, where ε is −0.18 + 18i across c and 0.18 + 18i along c."]}, "run_times": {"this_property": ["r²SCAN single point with independent-particle optics (16 atoms, 250 k-points, 275 bands, k·p interpolation between the k-points): 4.9 min on 4 vCPUs (AMD EPYC)."]}}